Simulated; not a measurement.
{"formula": "CuICl", "space_group": "P-1", "property": "effective masses", "method": {"name": "r²SCAN+rVV10 without spin–orbit coupling or phonons, as the bare bands' conductivity masses, averaged over each edge's carriers at 300 K", "program": "The DFT code and BoltzTraP2 26.3.1", "known_error": "We have no test on magnets, whose masses depend strongly on the functional."}, "notes": ["A carrier's mass is the harmonic mean over directions.", "The distance to the next band is the least at one k-point, among the states within 0.1 eV of the edge.", "Spin–orbit coupling on its heavy atoms can change the masses markedly.", "The moments are held in their order, which a real crystal may have lost at 300 K. Another order, even of nearly the same energy, can halve or double a heavy mass.", "The remaining notes are on the crystal's structure and ground state.", "r²SCAN binds monovalent Cu in halides too weakly against divalent Cu and the metal, by 0.3 to 0.5 eV for each Cu atom in our tests against measurement. So it makes the real CuCl, CuBr and CuI unstable, and halides with less Cu too stable.", "Without a U, the gap in r²SCAN+rVV10 of a compound with moments on an open d shell can be several times too narrow.", "With spin–orbit coupling a gap in r²SCAN+rVV10 is usually too narrow, so it needn't be nearer the real one than the gap without.", "r²SCAN+rVV10 can choose the wrong magnetic order, or give one to a crystal that really has none."], "caution": "Some of these results are doubtful; see the notes after them.", "values": {"electron_mass_mₑ": 1.4, "electron_masses_by_direction_mₑ": {"along [1−10]": 0.66, "at 21° from [101]": 1.9, "at 30° from [11−1]": 19}, "electron_mass_within_layers_mₑ": 1.2, "electron_density_of_states_mass_mₑ": 4.9, "effective_density_of_conduction_states_at_300_K_per_cm3": 2.7e+20, "distance_to_the_next_conduction_band_of_its_spin_eV": 0.1, "hole_mass_mₑ": 2.4, "hole_masses_by_direction_mₑ": {"at 9° from c": 1.2, "at 17° from [1−10]": 2.6, "at 25° from [11−1]": 14}, "hole_mass_within_layers_mₑ": 2.9, "hole_density_of_states_mass_mₑ": 5.1, "effective_density_of_valence_states_at_300_K_per_cm3": 2.9e+20, "distance_to_the_next_valence_band_of_its_spin_eV": 0.02}, "structure": {"cell": {"a": 4.114, "b": 6.321, "c": 7.613, "alpha": 56.02, "beta": 76.59, "gamma": 81.85}, "sites": [["Cu", "2i", 0.225, 0.2579, 0.0041], ["I", "2i", 0.4122, 0.1089, 0.7407], ["Cl", "2i", 0.1069, 0.4206, 0.2158]], "relaxed_in": "r²SCAN+rVV10", "starting_structure": "a calculated one from the Alexandria database"}, "ground_state": {"method": "r²SCAN+rVV10", "program": "dft", "energy_above_hull_meV_per_atom": 14, "magnetic_order": "antiferromagnetic"}, "notes_on_the_results": {"notes": ["The gap of these bands, 0.61 eV, is well under HSE06's, 1.74, but HSE06 can overstate the gaps of such compounds, so either may be the nearer.", "The magnetic cell is twice as large as the crystal's primitive cell. That folds the bands, so the next band can be the same one, brought from another wavevector.", "The remaining notes are on the crystal's structure and ground state.", "The crystal's relaxation moved far from the starting structure.", "A non-collinear magnetic order, of which none was calculated, is likely to be lower."]}, "run_times": {"this_property": ["r²SCAN+rVV10 single point with band energies, 6 runs (12 atoms, 162 k-points, spin-polarised): from 25 s (bands at 2 k-points) to 1.8 min (bands at 320 k-points) on 16 vCPUs, summing to 5.0 min.", "BoltzTraP2, band interpolation and Boltzmann transport (12 atoms, 14 bands, 612 irreducible k-points): 9 s on 4 vCPUs (Intel Xeon).", "Together these used 81 vCPU-minutes."]}}